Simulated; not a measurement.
{"formula": "Hf10VSb5", "space_group": "I422", "property": "magnetic ground state among collinear orders", "method": {"name": "r²SCAN", "program": "dft", "known_error": "On metals of V to Ni other than oxides and halides in our tests, it told rightly whether a magnet has a net moment or is an antiferromagnet in 82 of 96, made strong magnets' net moments 14% too large on average, and gave moments to 13 of 22 that have no magnetic order. Its competing phases and elements may have used any of our builds. Put on one zero, their energies agreed within 0.13 meV per atom in nine of ten, but about one magnetic run in fifty ended in another state."}, "notes": ["The moments are spins alone, and a site's is that within a sphere whose radius is about 0.4 of its atom's shortest bond.", "A label such as Hf2 counts that element's sites, in the structure's order.", "The values with spin–orbit coupling rest on a further run, with no atom moved and the spins started along c. All the others leave it out.", "Plain r²SCAN's moments in the antiferromagnetic metals that we tested were about right where the measured ones are large, but 1 to 2 μB too high where those are about 2 μB or less. Plain r²SCAN also gives moments, small or large, to many metals that have no magnetic order."], "caution": "Some of these results are doubtful; see the notes after them.", "values": {"magnetic_order": "antiferromagnetic", "kind_of_order_is_decided_in_this_method": true, "net_moment_μB_per_formula_unit": 0.0, "site_moments_μB": {"Hf2": [0.04, -0.04], "V": [1.24, -1.24]}, "with_spin_orbit": {"sizes_of_spin_moments_μB": {"V": 1.25}}, "without_it_on_the_same_k_points": {"sizes_of_spin_moments_μB": {"V": 1.24}}, "list_of_orders": [{"order": "the ground state's order (spins opposed in all of the V–V pairs at 5.57 Å and half at 8.27 Å)", "energy_meV_per_magnetic_atom": -24}, {"order": "spins opposed in none of the V–V pairs at 5.57 Å and all at 8.27 Å (1.0 μB on V)", "energy_meV_per_magnetic_atom": -10.7}, {"order": "parallel spins (0.5 μB on V)", "energy_meV_per_magnetic_atom": 0}, {"order": "no moments", "energy_meV_per_magnetic_atom": 1.1}]}, "structure": {"cell": {"a": 11.017, "c": 5.568}, "sites": [["Hf", "4c", 0, 0.5, 0], ["Hf", "16k", 0.0763, 0.2166, 0.2377], ["V", "2a", 0, 0, 0], ["Sb", "2b", 0, 0, 0.5], ["Sb", "8j", 0.1634, 0.6634, 0.25]], "relaxed_in": "r²SCAN", "starting_structure": "a calculated one from the Materials Project"}, "ground_state": {"method": "r²SCAN", "program": "dft", "energy_above_hull_meV_per_atom": 0}, "notes_on_the_results": {"notes": ["By their coarse meshes of k-points, the list's energies can be several meV off.", "Spins are opposed in all of the V–V pairs at 5.57 Å. The spins form alternating (101) layers, 5.0 Å apart.", "This is the lowest state found from six collinear starts. The list's distances and energies, per V, are from rougher runs with fewer k-points, on the structure relaxed from parallel spins. With the two compared states relaxed and with the full k-points, this state lies 28 meV per V below parallel spins. The list leaves out further states, from +2.0 up."]}}